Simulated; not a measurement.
{"formula": "Ni3Pd3S8", "space_group": "R-3m", "property": "magnetic ground state among collinear orders", "method": {"name": "r²SCAN", "program": "dft", "known_error": "On metals of V to Ni other than oxides and halides in our tests, it told rightly whether a magnet has a net moment or is an antiferromagnet in 82 of 96, made strong magnets' net moments 14% too large on average, and gave moments to 13 of 22 that have no magnetic order. Its competing phases and elements may have used any of our builds. Put on one zero, their energies agreed within 0.13 meV per atom in nine of ten, but about one magnetic run in fifty ended in another state."}, "notes": ["The moments are spins alone, and a site's is that within a sphere whose radius is about 0.4 of its atom's shortest bond.", "A label such as Pd2 counts that element's sites, in the structure's order.", "The polarisation is averaged over about 0.1 eV.", "Moments that are too large can reverse the polarisation's sign, as they do in iron.", "In our tests r²SCAN made most magnetic metals' net moments too large, a few by over half. A weak moment can be several times too large, and even a large one may not be real."], "caution": "Some of these results are doubtful; see the notes after them.", "structure": {"cell": {"a": 6.842, "c": 17.102}, "sites": [["Ni", "9d", 0.5, 0, 0.5], ["Pd", "3a", 0, 0, 0], ["Pd", "6c", 0, 0, 0.3727], ["S", "6c", 0, 0, 0.2361], ["S", "18h", 0.1519, 0.8481, 0.0918]], "relaxed_in": "r²SCAN", "starting_structure": "a calculated one from the Alexandria database"}, "values": {"magnetic_order": "ferromagnetic", "kind_of_order_is_decided_in_this_method": false, "net_moment_μB_per_formula_unit": 0.62, "magnetisation_T": 0.031, "site_moments_μB": {"Ni": 0.29, "Pd2": -0.08}, "spin_polarisation_at_fermi_level_percent": 47, "list_of_orders": [{"order": "parallel spins", "energy_meV_per_magnetic_atom": 0}, {"order": "spins opposed in 2/3 of the Ni–Ni pairs at 6.83 Å (0.2 μB on only 1/3 of the Ni)", "energy_meV_per_magnetic_atom": 3.5}, {"order": "no moments", "energy_meV_per_magnetic_atom": 5.2}]}, "ground_state": {"method": "r²SCAN", "program": "dft", "energy_above_hull_meV_per_atom": 69}, "notes_on_the_results": {"notes": ["By their coarse meshes of k-points, the list's energies can be several meV off.", "The magnetic order is undecided, since the lowest states are too close to rank with confidence. One of them has opposed spins and no net moment, and the values are for another. DFT often gives a metal weak moments that the real one lacks, so this one's may not be real.", "This is the lowest state found from eight collinear starts. The list's distances and energies, per Ni, are from rougher runs with fewer k-points, on the structure relaxed from parallel spins. With the two compared states relaxed and with the full k-points, the best other state lies 2.8 meV per Ni higher."]}}